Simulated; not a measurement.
{"formula": "Ag6AmF12", "space_group": "P-1", "property": "magnetic ground state among collinear orders", "method": {"name": "r²SCAN", "program": "dft", "known_error": "On compounds of Ce, Yb and the actinides in our tests, it told rightly whether a magnet has a net moment or is an antiferromagnet in 29 of 41, and gave moments to 30 of 43 that have no magnetic order."}, "notes": ["The moments are spins alone, and a site's is that within a sphere whose radius is about 0.4 of its atom's shortest bond.", "A label such as Ag3 counts that element's sites, in the structure's order.", "The values with spin–orbit coupling rest on a further run, with no atom moved and the spins started along c. All the others leave it out.", "Nearly all the compounds of Am from which the hull is built are copies of like elements' compounds, so a missing competing phase is likelier than usual.", "A partly filled 5f shell has several states in r²SCAN, and a calculation can end in one that is up to 0.1 eV per atom above the lowest, with another gap and another ranking of the magnetic orders. An order of the 5f electrons can distort a crystal far more here than it really does: in our tests it strained a cubic one by 3.5%. In our tests against measurement, r²SCAN bound trivalent americium too weakly, by about 0.8 eV for each Am atom, and tetravalent by 0.4. So it can make americium divalent where it really isn't.", "The moments on americium are the spins alone, without the orbital moment. In trivalent americium, the usual kind, the orbital moment cancels the spin, so americium may really have no moment.", "r²SCAN puts the filled 5f levels of americium too high and the empty ones too low, so the real gap may be much wider than r²SCAN's, as it was by 1.5 to 2 eV in our tests of three dioxides."], "caution": "Some of these results are doubtful; see the notes after them.", "structure": {"cell": {"a": 6.75, "b": 6.771, "c": 6.923, "alpha": 100.95, "beta": 101.02, "gamma": 97.53}, "sites": [["Ag", "2i", 0.1398, 0.3134, 0.5957], ["Ag", "2i", 0.3321, 0.6038, 0.1471], ["Ag", "2i", 0.3916, 0.8449, 0.6627], ["Am", "1a", 0, 0, 0], ["F", "2i", 0.0319, 0.9146, 0.6783], ["F", "2i", 0.0888, 0.3051, 0.979], ["F", "2i", 0.1481, 0.5965, 0.3938], ["F", "2i", 0.3145, 0.9755, 0.0931], ["F", "2i", 0.3492, 0.5629, 0.8127], ["F", "2i", 0.403, 0.1778, 0.5899]], "relaxed_in": "r²SCAN", "starting_structure": "a guess, made by putting other elements into another crystal's structure, with its cell estimated from like compounds, by learned potentials and a fit to DFT's volumes"}, "values": {"magnetic_order": "antiferromagnetic", "kind_of_order_is_decided_in_this_method": false, "net_moment_μB_per_formula_unit": 0.0, "site_moments_μB": {"Ag3": [0.07, -0.07], "Ag1": [0.46, -0.46], "Am": [4.6, -4.6], "F6": [0.1, -0.1], "F3": [0.1, -0.1], "F5": [0.09, -0.09], "F2": [0.03, -0.03], "F4": [0.04, -0.04], "F1": [0.04, -0.04]}, "with_spin_orbit": {"sizes_of_spin_moments_μB": {"Ag": {"from": 0.01, "to": 0.45}, "Am": 4.39}}, "without_it_on_the_same_k_points": {"sizes_of_spin_moments_μB": {"Ag": {"from": 0.01, "to": 0.46}, "Am": 4.6}}, "list_of_orders": [{"order": "parallel spins on Am with Ag opposed and another filling of the orbitals", "energy_meV_per_magnetic_atom": -72}, {"order": "parallel spins on Am with Ag opposed", "energy_meV_per_magnetic_atom": 0}, {"order": "spins opposed in all of the Ag–Ag pairs at 3.60 Å, half at 3.70 Å, none at 3.71 Å, all of the Ag–Am pairs at 3.92 Å and all at 4.16 Å", "energy_meV_per_magnetic_atom": 29}]}, "ground_state": {"method": "r²SCAN", "program": "dft", "energy_above_hull_meV_per_atom": 29}, "notes_on_the_results": {"notes": ["By their coarse meshes of k-points, the list's energies can be several meV off.", "The crystal's relaxation began in space group R-3 with 19 atoms in the primitive cell, and didn't keep that symmetry.", "The magnetic order is undecided, since the states that were compared may fill their orbitals differently. The values are for the one that ends lowest. Spins are parallel out to 6.75 Å, and opposed in all of the Am–Am pairs at 6.77 Å and in none at 6.92 Å. The spins form alternating (010) layers, 6.5 Å apart.", "This is the lowest state found from 23 collinear starts. The list's distances and energies, per Am, are from rougher runs with fewer k-points, on the structure relaxed from parallel spins. The order that ends lowest has all of Ag–Ag at 3.70 Å, all of Ag–Am at 3.92 Å and all at 4.16 Å opposed. With the two compared states relaxed and with the full k-points, this state lies 221 meV per Am below the state that is the list's zero. The list leaves out further states, from +49 up.", "This order ends lower than any in the list, after a relaxation that strains the crystal by up to 2.7% and shifts atoms by up to 0.29 Å.", "The starting structure's symmetry leaves electrons in a partly filled degenerate level, which this order's lower symmetry splits. Parallel spins weren't found with it split alike, so the difference between the two isn't a coupling of spins alone.", "The ground state's band edges weren't searched for again with spin–orbit coupling, so its gap with that may be too wide."]}}